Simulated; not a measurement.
{"material": "monolayer BiOI on Al(110)", "family": "contacts to monolayer semiconductors", "design": {"channel": "BiOI", "contact": "Al", "face": "(110)"}, "system": "monolayer BiOI on Al(110)", "channel": "BiOI", "contact": "Al", "contact_structure": "fcc", "contact_face": "(110)", "method": "One unstrained sheet on a slab of the contact, relaxed in r²SCAN+rVV10 by our DFT code, with 0.1 eV of Gaussian smearing, from a structure that the learned potential PET-MAD had chosen and relaxed. The Fermi level and the electrostatic potential are from r²SCAN+rVV10 single points in our DFT code. The work of separation is from r²SCAN+rVV10 single points on the whole and its two parts, in our DFT code. The free sheet's HSE06 band edges, from our DFT code, with spin–orbit shifts from HSE06 runs with and without the coupling in our DFT code, are placed by the electrostatic potential at the sheet's innermost atoms. The values are the cells' weighted mean. The check against measurements used spin–orbit shifts from r²SCAN+rVV10 in VASP, and wasn't repeated with the shifts that are used here.", "check_against_measurements": {"summary": "Against published spectra of 18 monolayers on clean conductors (such as those of Bruix et al.), hole barriers were 0.20 eV off (root mean square, and 0.64 at worst), and the change from one channel to another 0.13 eV off, while three monolayer transistors' electron barriers (Xing et al. and Liu et al.) were 0.16 to 0.63 eV under the calculated ones. The change from one contact to another is much less sure: in those spectra it was 0.23 eV off, no better than predicting no change (0.20), and in devices, mostly of thicker flakes that were calculated as one sheet, it was 0.34 eV off against 0.42, a gain that rests on one laboratory's series, with only 5 of 14 large calculated changes measured at half their size or more. One more measured contact gave no result, as its relaxation didn't settle. A later comparison, with one spectrum each of MoSSe, WSSe, PtTe₂, phosphorene, arsenene and PbI₂ (such as that of Sakano et al.), was worse: their hole barriers were 0.38 eV off (0.73 for phosphorene), and a change of channel 0.41 eV, against 0.73 for predicting none. Beyond those, only the dichalcogenides of Mo and W, PtSe₂, InSe and GaSe were compared. The other properties, the metallic compounds and most of the other contacts weren't.", "properties": {"electron barrier": {"bar": "missed, with an error of 0.23 eV in a change of contact in spectra, against 0.20 for predicting no change, though it met the bar in devices and, over all the spectra, for a change of channel", "least_change_taken_as_resolved": "0.45 eV"}, "hole barrier": {"bar": "missed, with an error of 0.23 eV in a change of contact in spectra, against 0.20 for predicting no change, though it met the bar in devices and, over all the spectra, for a change of channel", "least_change_taken_as_resolved": "0.45 eV"}}, "failed": {"a barrier's change between two contacts, against spectra": "an error in a change of 0.23 eV, against a bar of 0.40 and 0.20 for predicting no change, though it beat that against devices"}}, "limits": "This is an ideal, clean and static contact to an undoped sheet, unlike a metal that is evaporated straight onto one. The free sheet's edges are moved rigidly, which leaves out the contact's screening of the gap and the mixing of their states. Barriers read from transistors can be far lower. Only pure Fe, Co and Ni have spin, and no charge density wave is looked for, though a contact's free top layer can relax into one. The sheet can shift one thin slab's work function by up to about 0.3 eV.", "caution": "Some of these results are doubtful; see the notes after them.", "definitions": "The electron barrier is the sheet's conduction edge less the Fermi level, and the hole barrier the Fermi level less its valence edge. The spacing is between the two facing planes of atoms. The work of separation parts the two without letting either relax.", "free_sheet": {"structure": "matlockite type", "lattice_A": [3.984, 3.984], "ionisation_energy_eV": 6.767, "electron_affinity_eV": 4.824}, "values": {"electron_barrier_eV": -0.661, "hole_barrier_eV": 2.605, "work_function_of_slab_underside_eV": 4.055, "vacuum_level_change_on_adding_sheet_eV": 0.141, "rigid_work_of_separation_J_per_m2": 0.306, "spacing_between_outer_planes_A": 3.275}, "cells": [{"contact_thickness": "6 planes", "contact_strains": [0.0091, -0.0011], "area_A2": 79.38, "weight": 0.5, "values": {"electron_barrier_eV": -0.726, "hole_barrier_eV": 2.669, "work_function_of_slab_underside_eV": 3.975, "vacuum_level_change_on_adding_sheet_eV": 0.156, "rigid_work_of_separation_J_per_m2": 0.33, "spacing_between_outer_planes_A": 3.171}, "largest_force_eV_per_A": 0.013, "structure_from_learned_potential": {"cell_A": [[3.984, 0.0, 0.0], [0.0, 19.922, 0.0], [0.0, 0.0, 30.288]], "symbols": ["Bi", "I", "Bi", "O", "O", "I", "Bi", "I", "Bi", "O", "O", "I", "Bi", "I", "Bi", "O", "O", "I", "Bi", "I", "Bi", "O", "O", "I", "Bi", "I", "Bi", "O", "O", "I", "Al", "Al", "Al", "Al", "Al", "Al", "Al", "Al", "Al", "Al", "Al", "Al", "Al", "Al", "Al", "Al", "Al", "Al", "Al", "Al", "Al", "Al", "Al", "Al", "Al", "Al", "Al", "Al", "Al", "Al", "Al", "Al", "Al", "Al", "Al", "Al", "Al", "Al", "Al", "Al", "Al", "Al"], "positions_A": [[3.972, 19.549, 21.426], [5.966, 21.536, 23.288], [5.963, 21.543, 19.002], [3.973, 21.537, 20.183], [5.966, 19.541, 20.174], [3.974, 19.567, 17.006], [3.972, 23.532, 21.431], [5.966, 25.52, 23.287], [5.963, 25.526, 19.004], [3.973, 25.522, 20.177], [5.966, 23.533, 20.177], [3.974, 23.503, 17.024], [3.972, 27.518, 21.434], [5.966, 29.503, 23.287], [5.963, 29.5, 19.001], [3.973, 29.505, 20.181], [5.966, 27.51, 20.178], [3.975, 27.532, 17.03], [3.972, 31.501, 21.424], [5.966, 33.49, 23.287], [5.963, 33.501, 19.002], [3.973, 33.492, 20.179], [5.966, 31.5, 20.172], [3.974, 31.487, 17.003], [3.972, 35.486, 21.436], [5.966, 37.472, 23.287], [5.963, 37.469, 19.002], [3.973, 37.474, 20.177], [5.965, 35.484, 20.179], [3.975, 35.478, 17.03], [-0.004, 0.006, 13.941], [-0.003, 2.861, 13.921], [-0.004, 5.707, 13.843], [-0.004, 8.549, 13.9], [-0.004, 11.399, 13.949], [-0.004, 14.246, 13.875], [-0.004, 17.083, 13.859], [1.989, 18.525, 12.664], [1.988, 1.427, 12.685], [1.989, 4.261, 12.661], [1.989, 7.138, 12.652], [1.988, 9.981, 12.677], [1.988, 12.802, 12.674], [1.989, 15.658, 12.651], [0.0, 17.076, 11.122], [0.0, 0.0, 11.122], [0.0, 2.846, 11.122], [0.0, 5.692, 11.122], [0.0, 8.538, 11.122], [0.0, 11.384, 11.122], [0.0, 14.23, 11.122], [1.992, 15.653, 9.791], [1.992, 18.499, 9.791], [1.992, 1.423, 9.791], [1.992, 4.269, 9.791], [1.992, 7.115, 9.791], [1.992, 9.961, 9.791], [1.992, 12.807, 9.791], [0.0, 14.23, 8.28], [0.0, 17.076, 8.28], [0.0, 0.0, 8.28], [0.0, 2.846, 8.28], [0.0, 5.692, 8.28], [0.0, 8.538, 8.28], [0.0, 11.384, 8.28], [1.992, 12.807, 7.0], [1.992, 15.653, 7.0], [1.992, 18.499, 7.0], [1.992, 1.423, 7.0], [1.992, 4.269, 7.0], [1.992, 7.115, 7.0], [1.992, 9.961, 7.0]]}, "structure_after_dft": {"cell_A": [[3.984, 0.0, 0.0], [0.0, 19.922, 0.0], [0.0, 0.0, 30.288]], "symbols": ["Bi", "I", "Bi", "O", "O", "I", "Bi", "I", "Bi", "O", "O", "I", "Bi", "I", "Bi", "O", "O", "I", "Bi", "I", "Bi", "O", "O", "I", "Bi", "I", "Bi", "O", "O", "I", "Al", "Al", "Al", "Al", "Al", "Al", "Al", "Al", "Al", "Al", "Al", "Al", "Al", "Al", "Al", "Al", "Al", "Al", "Al", "Al", "Al", "Al", "Al", "Al", "Al", "Al", "Al", "Al", "Al", "Al", "Al", "Al", "Al", "Al", "Al", "Al", "Al", "Al", "Al", "Al", "Al", "Al"], "positions_A": [[3.97, 19.545, 21.4], [5.962, 21.538, 23.235], [5.962, 21.54, 18.97], [3.97, 21.538, 20.167], [5.962, 19.546, 20.163], [3.969, 19.556, 17.029], [3.97, 23.529, 21.403], [5.962, 25.522, 23.24], [5.962, 25.524, 18.972], [3.97, 25.522, 20.17], [5.962, 23.53, 20.164], [3.969, 23.514, 17.046], [3.97, 27.513, 21.406], [5.962, 29.505, 23.236], [5.962, 29.501, 18.972], [3.97, 29.506, 20.169], [5.962, 27.514, 20.166], [3.969, 27.529, 17.057], [3.97, 31.498, 21.4], [5.962, 33.491, 23.239], [5.962, 33.499, 18.974], [3.97, 33.491, 20.172], [5.962, 31.498, 20.164], [3.969, 31.493, 17.025], [3.97, 35.483, 21.411], [5.962, 37.476, 23.24], [5.962, 37.468, 18.974], [3.97, 37.475, 20.171], [5.962, 35.483, 20.17], [3.969, 35.479, 17.073], [-0.0, 0.004, 13.893], [-0.0, 2.84, 13.883], [0.0, 5.691, 13.856], [-0.0, 8.545, 13.876], [-0.0, 11.382, 13.897], [0.0, 14.224, 13.864], [0.0, 17.083, 13.859], [1.992, 18.511, 12.632], [1.992, 1.42, 12.629], [1.992, 4.261, 12.633], [1.992, 7.122, 12.634], [1.992, 9.968, 12.629], [1.992, 12.797, 12.631], [1.992, 15.652, 12.634], [0.0, 17.076, 11.13], [0.0, 0.0, 11.13], [0.0, 2.846, 11.13], [0.0, 5.692, 11.13], [0.0, 8.538, 11.13], [0.0, 11.384, 11.13], [0.0, 14.23, 11.13], [1.992, 15.653, 9.792], [1.992, 18.499, 9.792], [1.992, 1.423, 9.792], [1.992, 4.269, 9.792], [1.992, 7.115, 9.792], [1.992, 9.961, 9.792], [1.992, 12.807, 9.792], [0.0, 14.23, 8.326], [0.0, 17.076, 8.326], [0.0, 0.0, 8.326], [0.0, 2.846, 8.326], [0.0, 5.692, 8.326], [0.0, 8.538, 8.326], [0.0, 11.384, 8.326], [1.992, 12.807, 7.052], [1.992, 15.653, 7.052], [1.992, 18.499, 7.052], [1.992, 1.423, 7.052], [1.992, 4.269, 7.052], [1.992, 7.115, 7.052], [1.992, 9.961, 7.052]]}}, {"contact_thickness": "7 planes", "contact_strains": [0.0091, -0.0011], "area_A2": 79.38, "weight": 0.5, "values": {"electron_barrier_eV": -0.597, "hole_barrier_eV": 2.54, "work_function_of_slab_underside_eV": 4.135, "vacuum_level_change_on_adding_sheet_eV": 0.126, "rigid_work_of_separation_J_per_m2": 0.281, "spacing_between_outer_planes_A": 3.379}, "largest_force_eV_per_A": 0.002, "structure_from_learned_potential": {"cell_A": [[3.984, 0.0, 0.0], [0.0, 19.922, 0.0], [0.0, 0.0, 31.716]], "symbols": ["Bi", "I", "Bi", "O", "O", "I", "Bi", "I", "Bi", "O", "O", "I", "Bi", "I", "Bi", "O", "O", "I", "Bi", "I", "Bi", "O", "O", "I", "Bi", "I", "Bi", "O", "O", "I", "Al", "Al", "Al", "Al", "Al", "Al", "Al", "Al", "Al", "Al", "Al", "Al", "Al", "Al", "Al", "Al", "Al", "Al", "Al", "Al", "Al", "Al", "Al", "Al", "Al", "Al", "Al", "Al", "Al", "Al", "Al", "Al", "Al", "Al", "Al", "Al", "Al", "Al", "Al", "Al", "Al", "Al", "Al", "Al", "Al", "Al", "Al", "Al", "Al"], "positions_A": [[3.971, 19.548, 22.857], [5.964, 21.535, 24.716], [5.962, 21.542, 20.431], [3.972, 21.536, 21.613], [5.964, 19.541, 21.604], [3.972, 19.567, 18.434], [3.971, 23.531, 22.862], [5.964, 25.52, 24.716], [5.961, 25.524, 20.433], [3.972, 25.521, 21.607], [5.964, 23.532, 21.607], [3.973, 23.502, 18.453], [3.971, 27.517, 22.864], [5.964, 29.503, 24.716], [5.962, 29.5, 20.431], [3.972, 29.505, 21.612], [5.964, 27.51, 21.608], [3.973, 27.532, 18.458], [3.971, 31.5, 22.855], [5.964, 33.49, 24.716], [5.962, 33.5, 20.432], [3.972, 33.49, 21.609], [5.964, 31.499, 21.603], [3.972, 31.485, 18.432], [3.971, 35.485, 22.867], [5.964, 37.471, 24.716], [5.961, 37.468, 20.432], [3.972, 37.474, 21.608], [5.964, 35.483, 21.609], [3.973, 35.477, 18.459], [0.001, 0.006, 15.376], [0.001, 2.857, 15.357], [0.0, 5.705, 15.285], [0.0, 8.549, 15.338], [0.001, 11.398, 15.384], [0.001, 14.242, 15.314], [0.0, 17.084, 15.3], [1.994, 18.524, 14.081], [1.993, 1.425, 14.099], [1.993, 4.26, 14.08], [1.994, 7.138, 14.073], [1.993, 9.98, 14.093], [1.993, 12.8, 14.088], [1.994, 15.658, 14.073], [0.0, 17.076, 12.572], [0.0, 0.0, 12.572], [0.0, 2.846, 12.572], [0.0, 5.692, 12.572], [0.0, 8.538, 12.572], [0.0, 11.384, 12.572], [0.0, 14.23, 12.572], [1.992, 15.653, 11.18], [1.992, 18.499, 11.18], [1.992, 1.423, 11.18], [1.992, 4.269, 11.18], [1.992, 7.115, 11.18], [1.992, 9.961, 11.18], [1.992, 12.807, 11.18], [0.0, 14.23, 9.776], [0.0, 17.076, 9.776], [0.0, 0.0, 9.776], [0.0, 2.846, 9.776], [0.0, 5.692, 9.776], [0.0, 8.538, 9.776], [0.0, 11.384, 9.776], [1.992, 12.807, 8.319], [1.992, 15.653, 8.319], [1.992, 18.499, 8.319], [1.992, 1.423, 8.319], [1.992, 4.269, 8.319], [1.992, 7.115, 8.319], [1.992, 9.961, 8.319], [0.0, 11.384, 7.0], [0.0, 14.23, 7.0], [0.0, 17.076, 7.0], [0.0, 0.0, 7.0], [0.0, 2.846, 7.0], [0.0, 5.692, 7.0], [0.0, 8.538, 7.0]]}, "structure_after_dft": {"cell_A": [[3.984, 0.0, 0.0], [0.0, 19.922, 0.0], [0.0, 0.0, 31.716]], "symbols": ["Bi", "I", "Bi", "O", "O", "I", "Bi", "I", "Bi", "O", "O", "I", "Bi", "I", "Bi", "O", "O", "I", "Bi", "I", "Bi", "O", "O", "I", "Bi", "I", "Bi", "O", "O", "I", "Al", "Al", "Al", "Al", "Al", "Al", "Al", "Al", "Al", "Al", "Al", "Al", "Al", "Al", "Al", "Al", "Al", "Al", "Al", "Al", "Al", "Al", "Al", "Al", "Al", "Al", "Al", "Al", "Al", "Al", "Al", "Al", "Al", "Al", "Al", "Al", "Al", "Al", "Al", "Al", "Al", "Al", "Al", "Al", "Al", "Al", "Al", "Al", "Al"], "positions_A": [[3.959, 19.546, 22.968], [5.951, 21.538, 24.811], [5.951, 21.539, 20.534], [3.958, 21.537, 21.741], [5.951, 19.545, 21.738], [3.958, 19.554, 18.626], [3.959, 23.528, 22.97], [5.951, 25.522, 24.81], [5.951, 25.522, 20.539], [3.958, 25.522, 21.74], [5.951, 23.53, 21.74], [3.957, 23.519, 18.641], [3.959, 27.515, 22.971], [5.951, 29.506, 24.811], [5.951, 29.503, 20.534], [3.958, 29.507, 21.741], [5.951, 27.514, 21.74], [3.957, 27.524, 18.648], [3.959, 31.498, 22.967], [5.951, 33.492, 24.811], [5.951, 33.494, 20.536], [3.958, 33.49, 21.74], [5.951, 31.499, 21.737], [3.958, 31.494, 18.622], [3.959, 35.483, 22.973], [5.951, 37.475, 24.811], [5.951, 37.472, 20.538], [3.958, 37.476, 21.741], [5.951, 35.483, 21.741], [3.957, 35.481, 18.657], [0.0, 0.001, 15.278], [0.0, 2.846, 15.266], [0.001, 5.692, 15.241], [0.001, 8.539, 15.26], [0.0, 11.384, 15.28], [0.001, 14.229, 15.249], [0.001, 17.077, 15.245], [1.993, 18.508, 13.978], [1.992, 1.421, 13.977], [1.993, 4.263, 13.978], [1.993, 7.121, 13.978], [1.992, 9.966, 13.977], [1.992, 12.8, 13.978], [1.993, 15.652, 13.978], [0.0, 17.076, 12.497], [0.0, 0.0, 12.497], [0.0, 2.846, 12.497], [0.0, 5.692, 12.497], [0.0, 8.538, 12.497], [0.0, 11.384, 12.497], [0.0, 14.23, 12.497], [1.992, 15.653, 11.094], [1.992, 18.499, 11.094], [1.992, 1.423, 11.094], [1.992, 4.269, 11.094], [1.992, 7.115, 11.094], [1.992, 9.961, 11.094], [1.992, 12.807, 11.094], [0.0, 14.23, 9.691], [0.0, 17.076, 9.691], [0.0, 0.0, 9.691], [0.0, 2.846, 9.691], [0.0, 5.692, 9.691], [0.0, 8.538, 9.691], [0.0, 11.384, 9.691], [1.992, 12.807, 8.24], [1.992, 15.653, 8.24], [1.992, 18.499, 8.24], [1.992, 1.423, 8.24], [1.992, 4.269, 8.24], [1.992, 7.115, 8.24], [1.992, 9.961, 8.24], [0.0, 11.384, 6.926], [0.0, 14.23, 6.926], [0.0, 17.076, 6.926], [0.0, 0.0, 6.926], [0.0, 2.846, 6.926], [0.0, 5.692, 6.926], [0.0, 8.538, 6.926]]}}], "notes_on_the_results": {"notes": ["in the slab's own method the sheet's conduction edge lies at −0.51 eV from the Fermi level, so with 0.1 eV of smearing electrons enter that band and hold the Fermi level there; the electron barrier uses HSE06's edge with its spin–orbit shift, which lies at −0.16 eV from that one", "a negative electron barrier means that there is none, and its size is overstated, by up to 0.16 eV, since in the slab's own method, which has no spin–orbit coupling, that band begins to fill so much later"]}, "run_times": ["starting structure from the learned potential PET-MAD, 2 runs (72 to 79 atoms): 39 to 40 s each on 16 vCPUs (AMD EPYC).", "r²SCAN+rVV10 relaxation in our DFT code, 2 runs (72 to 79 atoms): 505 to 546 s each on 16 vCPUs (AMD EPYC, Intel Xeon).", "r²SCAN+rVV10 single point in our DFT code, 2 runs (72 to 79 atoms): 80 to 108 s each on 60 vCPUs (AMD EPYC).", "r²SCAN+rVV10 single points on the whole and its two parts in our DFT code, 2 runs (72 to 79 atoms): 289 to 466 s each on 16 vCPUs (AMD EPYC).", "HSE06 run on the free sheet of BiOI for its spin–orbit shifts, without the coupling, started from r²SCAN, in our DFT code (6 atoms): 30 s on 16 vCPUs (Intel Xeon).", "HSE06 run on the free sheet of BiOI for its spin–orbit shifts, with the coupling, started from r²SCAN, in our DFT code (6 atoms): 369 s on 16 vCPUs (Intel Xeon)."]}